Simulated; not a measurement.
{"formula": "Pd7As2Se2", "space_group": "C2/m", "property": "plasma frequency and Fermi velocity", "method": {"name": "r²SCAN", "program": "The DFT code and BoltzTraP2 26.3.1", "known_error": "In our tests on 28 metals, its plasma frequencies missed the measured ones by 13% in the median and were mostly too high, most of all in the magnets Fe and FeSn, at 1.7 and 2.6 times the measured."}, "notes": ["BoltzTraP2 interpolated the bands from 6333 irreducible k-points. The sums over the Fermi surface are at 300 K, without spin–orbit coupling. The plasma frequency is Drude's, unscreened. All electrons are taken to have one mean free path λ, which isn't calculated. Correlations that make electrons heavier are left out."], "values": {"plasma_frequency_eV": 3.39, "rms_fermi_velocity_1e5_m_per_s": 4.58, "resistivity_times_mean_free_path_1e-16_ohm_m2": 20.8, "lowest_plasma_frequency_eV": 3.0, "highest_plasma_frequency_eV": 4.02, "resistivity_times_mean_free_path_along_best_axis_1e-16_ohm_m2": 15.1, "resistivity_times_mean_free_path_along_worst_axis_1e-16_ohm_m2": 26.5}, "structure": {"cell": {"a": 7.563, "b": 9.887, "c": 5.518, "beta": 111.94}, "sites": [["Pd", "2a", 0, 0, 0], ["Pd", "4i", 0.4094, 0, 0.2099], ["Pd", "8j", 0.1782, 0.2594, 0.2035], ["As", "4h", 0, 0.3054, 0.5], ["Se", "4i", 0.1945, 0, 0.7447]], "relaxed_in": "r²SCAN", "starting_structure": "a calculated one from the Alexandria database"}, "ground_state": {"method": "r²SCAN", "program": "dft", "energy_above_hull_meV_per_atom": 108, "magnetic_order": "none"}, "notes_on_the_results": {"notes": ["The plasma frequency is 4.02 eV at 17° from a, 3.06 at 17° from the normal to the ab plane and 3.00 along b, with a root mean square of 3.39. On their own k-mesh, these sums have 0.36 states per eV and atom at the Fermi level.", "The resistivity times λ is 15.1 × 10⁻¹⁶ Ω m² at 19° from a, 24.8 at 19° from the normal to the ab plane and 26.5 along b, with a harmonic mean of 20.8."]}, "run_times": {"this_property": ["r²SCAN single point with band energies, 16 runs (11 atoms, 252 k-points): from 8 s (bands at 112 k-points) to 61 s (bands at 1,055 k-points) on 16 vCPUs, summing to 8.0 min.", "BoltzTraP2, band interpolation and Boltzmann transport, 4 runs (11 atoms): from 3 s (5 bands, 112 irreducible k-points) to 22 s (6 bands, 2,233 irreducible k-points) on 4 vCPUs (Intel Xeon), summing to 33 s.", "BoltzTraP2, band interpolation and Boltzmann transport (11 atoms, 6 bands, 6,333 irreducible k-points): 85 s on 32 vCPUs (AMD EPYC).", "Together these used 2.9 vCPU-hours."]}}